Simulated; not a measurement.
{"formula": "Cs3ScSb2", "space_group": "Ibam", "property": "Mössbauer parameters", "of": {"nucleus": "121Sb"}, "method": {"name": "r²SCAN+rVV10", "program": "dft", "known_error": "In our tests its isomer shifts missed 16 measured ones by 0.5 mm/s on average, and its quadrupole couplings missed 83 measured ones of various elements, three of them Sb's, by 10% in the median."}, "notes": ["The parameters are for atoms at rest. Velocities are for the γ ray of 37.13 keV. The coupling is eQVzz, for the ground level's tabulated quadrupole moment Q of −543 mb (Stone, IAEA, INDC(NDS)-0833, 2021).", "The isomer shift is against InSb, from the density at the nucleus by a straight line that is fitted to the measured shifts of 16 sites. In our tests that line put InSb itself at +0.47 mm/s, and not at zero. How well it ranks similar crystals hasn't been tested.", "Spin–orbit coupling is left out, which can move the gradients at and beside Sb. In our tests it moved some heavy elements' by next to nothing, and Bi's in Bi₂Se₃ by over half.", "The remaining notes are on the crystal's structure and ground state.", "Without spin–orbit coupling, a narrow gap in r²SCAN+rVV10 of a compound of Sb, Te, Hg or Tl can be too wide as well as too narrow."], "values": {"sites": {"Sb": {"isomer_shift_mm_per_s": 1.07, "quadrupole_coupling_mm_per_s": -2.59, "Vzz_1e21_V_per_m2": 5.91, "asymmetry": 0.4, "Vzz_axis": "at 82° to its shortest bond (to Sc)"}}}, "structure": {"cell": {"a": 8.991, "b": 16.559, "c": 7.503}, "sites": [["Cs", "4a", 0, 0, 0.25], ["Cs", "8j", 0.2254, 0.3207, 0], ["Sc", "4b", 0.5, 0, 0.25], ["Sb", "8j", 0.1771, 0.592, 0]], "relaxed_in": "r²SCAN+rVV10", "starting_structure": "a guess, made by putting other elements into another crystal's structure, and relaxing or resizing it with learned potentials"}, "ground_state": {"method": "r²SCAN+rVV10", "program": "dft", "energy_above_hull_meV_per_atom": 0, "magnetic_order": "none"}, "notes_on_the_results": {"notes": ["By Löwdin's projections, Sb's valence shell holds 1.61 s and 4.07 p electrons, of which the p orbital along the axis of Vzz holds 1.33 electrons, and the two across it 1.37 each on average. These counts move charge from anions to cations, so they compare only between sites with like neighbours, and to about 0.03 electron. In our tests an imbalance of under 0.2 electron followed the gradient poorly. In a few test crystals an s electron was worth about −19 mm/s of shift, and a p electron +1."]}, "run_times": {"this_property": ["r²SCAN+rVV10 single point with electric field gradients (12 atoms, 75 k-points): 63 s on 4 vCPUs (Intel Xeon).", "r²SCAN+rVV10 single point (12 atoms, 75 k-points): 1.9 min on 4 vCPUs (Intel Xeon).", "Together these used 12 vCPU-minutes."]}}